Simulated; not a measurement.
{"formula": "Y2Be2GeO7", "space_group": "P-42_1m", "property": "band gap under pressure", "method": {"name": "r²SCAN, from cells of slightly less and more volume with the shape and atoms relaxed, at 0 K", "program": "dft", "known_error": "In our tests of r²SCAN on nine mostly stiff crystals without moments, the gap's dE/d ln V was on average 1.0 eV from the measured one and its dE/dP 7 meV per GPa, though a soft crystal's error per GPa can be many times that."}, "notes": ["The remaining notes are on the crystal's structure and ground state.", "The gap in r²SCAN is typically 20 to 30% too narrow, by our tests."], "structure": {"cell": {"a": 7.393, "c": 4.785}, "sites": [["Y", "4e", 0.1585, 0.6585, 0.4949], ["Be", "4e", 0.3648, 0.8648, 0.0479], ["Ge", "2a", 0, 0, 0], ["O", "2c", 0, 0.5, 0.8138], ["O", "4e", 0.3577, 0.8577, 0.7182], ["O", "8f", 0.0814, 0.1711, 0.7842]], "relaxed_in": "r²SCAN", "starting_structure": "a measured one from the Crystallography Open Database"}, "values": {"gap_slope_with_pressure_meV_per_GPa": 29.9, "gap_slope_with_log_volume_eV": -4.95, "least_direct_gap_slope_with_log_volume_eV": -4.95, "hydrostatic_bulk_modulus_GPa": 165}, "ground_state": {"method": "r²SCAN", "program": "dft", "energy_above_hull_meV_per_atom": 0, "band_gap_eV": 5.39, "magnetic_order": "none"}, "notes_on_the_results": {"notes": ["With 2% less and more volume (steps of 0.02 in ln V), and the shape and atoms relaxed, the pressure changes by +3.44 and −3.17 GPa, which is a bulk modulus of 165 GPa. Each 1% of volume changes a by 0.32% and c by 0.37%.", "The r²SCAN gap changes by +98 meV when squeezed and by −100 meV when stretched, so dE/d ln V is −4.95 eV and dE/dP is 29.9 meV per GPa.", "The gap stays direct, so the least direct gap has nearly the same slope."]}, "run_times": {"this_property": ["r²SCAN relaxation in a fixed cell, 5 runs (24 atoms, 144 k-points): from 17 s (3 steps) to 24 s (4 steps) on 16 vCPUs (AMD EPYC), summing to 1.7 min.", "r²SCAN single point with band energies (24 atoms, 45 k-points, bands at 31 k-points): 20 s on 4 vCPUs (AMD EPYC).", "r²SCAN single point with band energies, 2 runs (24 atoms, 45 k-points, bands at 31 k-points): 10 to 11 s each on 16 vCPUs (AMD EPYC).", "Together these used 34 vCPU-minutes."]}}